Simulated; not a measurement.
{"formula": "Ag2MgSnSe4", "space_group": "I-42m", "property": "spin–orbit splittings at the band edges", "method": {"name": "r²SCAN with spin–orbit coupling", "program": "dft", "known_error": "In our tests on 11 semiconductors with no atom heavier than tellurium, r²SCAN's split-off energies were typically 5% under the measured ones (in Carrier and Wei, arXiv:cond-mat/0403409), while its gaps are usually too narrow, and its spin splittings have had only one test against measurement (Sakano et al., arXiv:1205.3005)."}, "notes": ["The bands, and so the gap, were made self-consistent with spin–orbit coupling, with no atom moved.", "The remaining notes are on the crystal's structure and ground state.", "r²SCAN+rVV10 puts Cu's and Ag's filled d levels too high, so such a compound's gap is typically 0.6 to 1.1 eV too narrow, and can close."], "caution": "Some of these results are doubtful; see the notes after them.", "structure": {"cell": {"a": 5.906, "c": 12.373}, "sites": [["Ag", "4d", 0, 0.5, 0.25], ["Mg", "2a", 0, 0, 0], ["Sn", "2b", 0, 0, 0.5], ["Se", "8i", 0.2475, 0.2475, 0.3788]], "relaxed_in": "r²SCAN+rVV10", "starting_structure": "a calculated one, made by putting other elements into a structure from the Materials Project or the Crystallography Open Database and relaxing it with the learned potential PET-OMat"}, "values": {"r²SCAN_gap_without_the_coupling_eV": 0.48, "r²SCAN_gap_with_the_coupling_eV": 0.42, "valence_top_at": "Γ", "conduction_bottom_at": "Γ", "valence_spin_splitting_meV": 0, "valence_spin_splitting_coefficient_α_eV_Å": 0.05, "conduction_spin_splitting_meV": 0, "conduction_spin_splitting_coefficient_α_eV_Å": 0.19}, "ground_state": {"method": "r²SCAN+rVV10", "program": "dft", "energy_above_hull_meV_per_atom": 32, "magnetic_order": "none"}, "notes_on_the_results": {"notes": ["r²SCAN's gap with the coupling, 0.42 eV, is well under HSE06's with spin–orbit coupling, 0.94, which can make the spin splittings many times too large.", "Without the coupling, neither edge is a threefold level that lies clear of the other bands, so no split-off energy is given.", "Spins at the valence edge: the band's two branches lie within 1 meV of each other. Near Γ they part by 2αk, with a linear coefficient α of 0.05 eV Å across [0 0 1] and next to nothing along it. The two branches carry next to no spin.", "Spins at the conduction edge: the band's two branches lie within 1 meV of each other. Near Γ they part by 2αk, with a linear coefficient α of 0.19 eV Å across [0 0 1] and next to nothing along it. The spins turn the opposite way to k as k goes round the point, in Dresselhaus's pattern. Their component along any one axis makes up at most 50% of their squared length, with each direction of k weighted by its splitting squared. By the same measure, Rashba's pattern makes up 0%.", "The remaining notes are on the crystal's structure and ground state.", "Another structure of this formula, one from Alexandria in space group I-4, lies 13 meV per atom below the crystal."]}, "run_times": {"this_property": ["r²SCAN single point, 2 runs (8 atoms): 8 s (75 k-points) and 13 s (200 k-points) on 4 vCPUs (AMD EPYC).", "r²SCAN single point with band energies, 2 runs (8 atoms, 147 k-points): 10 s (bands at 3 k-points) and 21 s (bands at 70 k-points) on 4 vCPUs (AMD EPYC).", "r²SCAN+SOC single point with band energies (8 atoms, 75 k-points, with a search for the band edges over many further k-points): 23 s on 16 vCPUs (AMD EPYC).", "Together these used 9.6 vCPU-minutes."]}}